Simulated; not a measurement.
{"formula": "Ca2GaAlO5", "space_group": "Cmc2_1", "property": "Bader charges", "method": {"name": "r²SCAN, with Bader's analysis of the density", "program": "our DFT code", "known_error": "In our tests on over 100 crystals, our DFT code's and VASP's mean charges of an element differed by 0.01 e in the median, and by about 0.3 e at most, in perchlorates, where our DFT code's match a calculation with all the electrons."}, "notes": ["Sites are numbered by element in the order of the structure's list, and are given only where an element's atoms differ by 0.05 e or more.", "A Bader charge is not an oxidation state: in a salt it's usually smaller, and in an alloy it also counts how the atoms share the space.", "Our own script averages the atoms' charges, and gives any maximum of the density on a bond between two like atoms of a non-metal or metalloid to those atoms.", "The remaining notes are on the crystal's structure and ground state.", "The gap in r²SCAN is typically 20 to 30% too narrow, by our tests."], "caution": "The crystal's structure or ground state is in some doubt; see the notes after the results.", "values": {"mean_charges_e": {"Ca": 1.57, "Ga": 1.93, "Al": 2.56, "O": -1.52}, "charges_of_unlike_sites_e": {"O1": -1.63, "O2": -1.41, "O3": -1.48, "O4": -1.52, "O5": -1.59}, "mean_basin_volumes_Å3": {"Ca": 11.2, "Ga": 7.5, "Al": 3.4, "O": 13.5}}, "structure": {"cell": {"a": 3.118, "b": 12.5, "c": 10.333}, "sites": [["Ca", "4a", 0, 0.0959, 0], ["Ca", "4a", 0, 0.1471, 0.3735], ["Ga", "4a", 0, 0.2203, 0.6514], ["Al", "4a", 0, 0.4671, 0.2252], ["O", "4a", 0, 0.0549, 0.6424], ["O", "4a", 0, 0.2759, 0.0209], ["O", "4a", 0, 0.3138, 0.2702], ["O", "4a", 0, 0.3761, 0.6766], ["O", "4a", 0, 0.4946, 0.8892]], "relaxed_in": "r²SCAN", "starting_structure": "a calculated one from the Alexandria database"}, "ground_state": {"method": "r²SCAN", "program": "our DFT code", "energy_above_hull_meV_per_atom": 64, "magnetic_order": "none"}, "notes_on_the_results": {"notes": ["The remaining notes are on the crystal's structure and ground state.", "The crystal lies 64 meV per atom above another structure of this formula, one from OQMD in space group Ima2."]}, "run_times": {"this_property": ["Our DFT code, r²SCAN single point with Bader charges (18 atoms, 180 k-points): 19 s on 4 vCPUs (AMD EPYC)."]}}